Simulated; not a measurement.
{"formula": "Zr8RhPd3", "space_group": "P4/mmm", "property": "electric field gradients and quadrupole couplings", "method": {"name": "r²SCAN", "program": "our DFT code", "known_error": "In our tests on 74 crystals, 83 quadrupole couplings of various elements lay typically 10% from the measured ones, and within 25% four times in five, though small ones can be far off."}, "notes": ["The gradients are for atoms at rest. Vzz is the tensor's principal value of largest size. A coupling is the size of eQVzz/h, for the isotope's tabulated quadrupole moment Q (Stone, IAEA, INDC(NDS)-0833, 2021). A site's number counts its element's sites in the structure's order."], "caution": "Some of these results are doubtful; see the notes after them.", "structure": {"cell": {"a": 3.322, "c": 21.574}, "sites": [["Zr", "2g", 0, 0, 0.1693], ["Zr", "2g", 0, 0, 0.327], ["Zr", "2h", 0.5, 0.5, 0.0752], ["Zr", "2h", 0.5, 0.5, 0.4212], ["Rh", "1a", 0, 0, 0], ["Pd", "1b", 0, 0, 0.5], ["Pd", "2h", 0.5, 0.5, 0.2483]], "relaxed_in": "r²SCAN", "starting_structure": "a guess, made by putting other elements into another crystal's structure, and relaxing or resizing it with learned potentials"}, "values": {"sites": {"Zr1": {"Vzz_1e21_V_per_m2": 4.19, "asymmetry": 0.0, "isotope": "91Zr", "quadrupole_coupling_size_MHz": 17.8, "highest_NQR_line_MHz": 5.35}, "Zr2": {"Vzz_1e21_V_per_m2": 3.16, "asymmetry": 0.0, "isotope": "91Zr", "quadrupole_coupling_size_MHz": 13.4, "highest_NQR_line_MHz": 4.03}, "Zr3": {"Vzz_1e21_V_per_m2": 2.47, "asymmetry": 0.0, "isotope": "91Zr", "quadrupole_coupling_size_MHz": 10.5, "highest_NQR_line_MHz": 3.16}, "Zr4": {"Vzz_1e21_V_per_m2": 3.44, "asymmetry": 0.0, "isotope": "91Zr", "quadrupole_coupling_size_MHz": 14.6, "highest_NQR_line_MHz": 4.39}, "Rh": {"Vzz_1e21_V_per_m2": -3.92, "asymmetry": 0.0}, "Pd1": {"Vzz_1e21_V_per_m2": -6.38, "asymmetry": 0.0, "Vzz_axis": "along c", "isotope": "105Pd", "quadrupole_coupling_size_MHz": 102, "highest_NQR_line_MHz": 30.6}, "Pd2": {"Vzz_1e21_V_per_m2": -5.97, "asymmetry": 0.0, "Vzz_axis": "along c", "isotope": "105Pd", "quadrupole_coupling_size_MHz": 95.3, "highest_NQR_line_MHz": 28.6}}}, "ground_state": {"method": "r²SCAN", "program": "our DFT code", "energy_above_hull_meV_per_atom": 3, "magnetic_order": "none"}, "notes_on_the_results": {"notes": ["By Löwdin's projections, Pd1's d orbitals hold 9.24 electrons, and dxy + dx²−y² − (dxz + dyz)/2 − dz² is +0.03, with z along the axis of Vzz; Pd2's d orbitals hold 9.25 electrons, and dxy + dx²−y² − (dxz + dyz)/2 − dz² is +0.03, with z along the axis of Vzz. These counts move charge from anions to cations, so they compare only between sites with like neighbours, and to about 0.03 electron. A positive imbalance makes Vzz more positive, but uneven p orbitals, which aren't counted, often outweigh it.", "The gradient at Pd1 and Pd2 is what is left of large parts that cancel. In our repeats of gradients over 0.3 × 10²¹ V/m² that passed our other checks, our DFT code's and VASP's sizes differed by over a quarter at 3 of 36 sites of Pd and 12 of 55 of Pt.", "At Zr1, Zr2, Zr3, Zr4 and Rh, a coarser mesh of k-points may change the gradient by up to a quarter, or by 0.04 × 10²¹ V/m² where it is small."]}, "run_times": {"this_property": ["Our DFT code, r²SCAN single point with electric field gradients (12 atoms, 784 k-points): 15 s on 16 vCPUs (AMD EPYC).", "Our DFT code, r²SCAN single point with electric field gradients (12 atoms, 484 k-points): 35 s on 4 vCPUs (AMD EPYC).", "Our DFT code, r²SCAN single point (12 atoms, 484 k-points): 44 s on 4 vCPUs (AMD EPYC).", "Together these used 9.3 vCPU-minutes."]}}